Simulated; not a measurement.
{"material": "amorphous SiO₂/largely crystalline HfO₂ with an oxide layer of 75% Ge and 25% Th", "family": "dipole layers between amorphous silica and largely crystalline hafnia", "design": {"dopant": "Ge", "codopant": "Th", "share": 25}, "added_cations_1e14_per_cm2": {"Ge": 5.44, "Th": 1.81}, "method": "Learned potentials made this structure. NEP89 quenched the two films, and PET-MAD relaxed them, and then, with every mass set to 25 u, melted the middle of the stack at 5000 K, held it at 3200 K for 4.5 ps, cooled it to 1400 K in 9 ps and then to 100 K, and relaxed it. r²SCAN at 500 eV (PAW, Γ point, dipole correction) then relaxed it for up to 12 steps, towards 0.12 eV/Å. Atoms tagged 0 stayed where the potentials put them, and those tagged 2 moved as one body. The undoped stacks' and crystalline oxides' values were calculated beforehand in the DFT code, with the same PAW files. A threshold shift is the vacuum step of a blank, which is the same stack with a layer of HfO₂, less this stack's.", "check_against_measurements": "This method missed its check: for six elements, differences between mean shifts were 0.32 V off, where 0.25 was allowed and predicting no change gives 0.44. That supports a large change's direction, and not its size. The other quantities are unchecked. No measured shift was compared for Ge. No measured shift was compared for Th.", "limits": "There is no silicon channel, gate metal or fixed charge, and the layer was put at the interface by hand. The potentials have no explicit long-range electrostatics. PET-MAD's energies favour large dipoles more than r²SCAN's do, so it probably exaggerates differences between layers. The slab's free faces can set its gap. The melt's height is fixed by an assumed volume for each oxide, which the added thickness mostly repeats.", "note": "This is one small glass. Its step scatters from glass to glass by 0.6 to 1.2 V, depending on the layer, so only the mean of many is a prediction. A state's shares are as the DFT code divides it among the atoms, and another division would give other shares.", "zero_of_the_shifts": "The blank only adds HfO₂ to HfO₂, which should shift nothing, yet its vacuum step lies 0.26 ± 0.05 V from that of the stack with no layer, for an unknown cause. So the zero of these shifts is unsure by about that much, and those from the blank were mostly more negative than the measured ones. This layer's mean shift is negative from the blank and positive from the stack with no layer, so the calculation doesn't show which way it moves a threshold.", "threshold_shift_of_all_cells_V": {"mean": -0.106, "standard_error": 0.07, "cells": 124, "mean_from_the_stack_with_no_layer": 0.166}, "r2SCAN": {"vacuum_step_hafnia_less_silica_eV": -1.032, "slab_gap_eV": 3.994, "highest_filled_state_shares": {"O": 0.95, "Si": 0.0, "Hf": 0.05, "Ge": 0.0, "Th": 0.0}, "lowest_empty_state_shares": {"O": 0.58, "Si": 0.03, "Hf": 0.14, "Ge": 0.19, "Th": 0.06}, "threshold_shift_V": -0.829, "largest_force_left_eV_per_angstrom": 0.09, "dopants": {"Ge": {"effective_coordination_number": 4.31, "oxygen_bond_angstrom": 1.796, "share_of_its_oxygens_on_Si": 0.21, "share_of_its_oxygens_on_Hf": 0.62}, "Th": {"effective_coordination_number": 4.65, "oxygen_bond_angstrom": 2.321, "share_of_its_oxygens_on_Si": 0.33, "share_of_its_oxygens_on_Hf": 0.5}}, "Si_O_Si_bridges": 44, "oxygens_on_one_Si": 8, "O_O_bonds": 0}, "structure_from_the_learned_potentials": {"cell_angstrom": [10.5, 10.5, 29.0], "elements": "O O O O Si O Si O O O O O Si O O Si Si Si O Si Si O O O Si O Si O O Si O O O Si O O O O O Si Si O O Si O O O O O Si Si O O O O O O Si Si O Si O O O Si Si O O Si O O Si O Hf Hf O O O O O O O O O O O O Hf O O Hf Hf O O O Hf Hf O O Hf O Hf Hf O Hf Hf Hf Hf O O Hf O Hf O O O O O O O O O O Hf O O O O Hf Hf Hf Hf O O O O Hf O Hf O O Hf O O O Ge Ge Ge O Ge O O Ge O O O Th O O O O Th O O O O O Ge", "tags": "010011110010000101000110111100010010000011101100100010111111000110101101212112222211122112221222111211121121112222121111211121222112122222212111111111111111111111111111", "positions_angstrom": [[7.958, 3.794, 7.611], [6.684, 7.049, 12.115], [5.118, 6.359, 5.311], [9.864, 5.05, 6.06], [2.917, 9.649, 9.523], [0.976, 2.844, 9.847], [3.894, 4.941, 10.314], [8.563, 0.617, 12.533], [9.252, 0.925, 7.762], [0.346, 1.408, 5.629], [5.185, 5.96, 10.113], [6.62, 9.999, 7.625], [1.799, 3.466, 8.573], [5.679, 4.941, 7.4], [5.818, 0.955, 5.452], [10.33, 7.289, 12.213], [1.825, 1.175, 6.307], [6.432, 6.954, 10.51], [1.164, 7.209, 6.518], [4.845, 2.131, 6.002], [5.746, 4.946, 5.767], [6.449, 3.599, 9.721], [8.796, 4.931, 14.466], [1.703, 10.051, 6.312], [0.942, 1.306, 10.412], [4.177, 7.548, 12.648], [9.814, 4.47, 13.255], [6.378, 1.963, 11.756], [5.318, 7.782, 7.64], [0.31, 5.913, 7.092], [3.46, 8.271, 5.966], [4.385, 3.76, 11.315], [8.858, 8.914, 8.791], [5.643, 9.071, 8.574], [3.001, 8.627, 10.749], [2.117, 8.838, 8.391], [7.311, 4.863, 5.302], [4.976, 3.59, 5.25], [1.847, 2.175, 7.595], [2.095, 8.552, 6.792], [9.152, 7.416, 9.34], [6.081, 9.986, 12.198], [7.658, 0.369, 10.081], [9.296, 1.217, 6.133], [0.877, 4.072, 13.65], [3.233, 4.1, 9.087], [4.357, 10.012, 8.892], [9.771, 6.56, 8.117], [6.114, 8.456, 9.972], [6.4, 3.652, 8.084], [5.002, 7.804, 6.04], [8.697, 2.614, 5.556], [10.08, 7.672, 10.656], [8.28, 0.032, 5.583], [10.249, 0.348, 9.938], [9.284, 3.062, 12.667], [2.79, 5.921, 10.996], [8.925, 0.013, 9.087], [7.177, 0.574, 11.641], [1.424, 7.448, 12.533], [6.719, 10.214, 5.987], [3.318, 1.574, 5.729], [5.481, 2.404, 7.512], [2.228, 3.333, 19.124], [9.869, 1.545, 12.894], [8.514, 4.124, 6.114], [2.312, 0.552, 10.023], [6.064, 8.851, 5.363], [5.992, 3.449, 11.308], [7.821, 6.578, 9.758], [1.253, 4.799, 7.824], [2.815, 7.368, 11.727], [6.403, 2.34, 21.926], [3.795, 2.255, 19.656], [7.868, 2.337, 23.318], [3.167, 7.734, 16.242], [10.174, 6.272, 17.771], [1.15, 5.84, 21.929], [1.15, 9.344, 21.926], [1.153, 2.343, 21.936], [9.126, 9.353, 21.728], [3.914, 7.594, 23.685], [4.985, 0.588, 20.128], [4.779, 2.246, 17.862], [3.232, 10.046, 13.337], [6.72, 4.085, 23.748], [3.877, 9.354, 21.729], [4.839, 2.065, 15.887], [2.316, 4.079, 16.328], [3.912, 4.092, 23.695], [5.29, 7.588, 22.219], [7.873, 5.837, 23.317], [8.73, 7.207, 15.762], [1.475, 7.593, 23.738], [9.128, 2.341, 21.736], [5.284, 0.59, 22.218], [2.228, 0.498, 14.873], [5.527, 8.611, 14.533], [5.174, 7.794, 20.075], [0.034, 0.593, 22.22], [0.802, 6.16, 15.362], [6.134, 7.205, 18.434], [3.988, 9.407, 19.581], [6.726, 7.588, 23.744], [1.331, 7.821, 17.316], [9.188, 9.377, 19.63], [7.873, 9.342, 23.315], [3.806, 5.697, 16.713], [8.648, 9.987, 15.602], [5.212, 9.019, 17.823], [2.622, 5.84, 23.315], [6.4, 9.339, 21.929], [2.621, 2.341, 23.323], [9.16, 4.092, 23.692], [10.458, 0.613, 20.125], [1.468, 0.59, 23.747], [5.302, 3.656, 20.038], [10.032, 4.21, 19.745], [0.067, 9.517, 18.118], [2.145, 5.988, 17.909], [9.16, 0.59, 23.693], [10.302, 7.605, 20.138], [4.841, 5.623, 18.392], [9.115, 6.091, 19.552], [6.717, 0.59, 23.744], [2.55, 0.584, 19.317], [3.91, 0.593, 23.691], [1.472, 4.094, 23.75], [0.038, 7.593, 22.216], [9.02, 2.136, 19.588], [0.978, 4.309, 18.018], [0.036, 4.09, 22.224], [5.571, 6.955, 16.323], [9.127, 5.843, 21.732], [9.164, 7.594, 23.685], [3.88, 5.838, 21.732], [2.621, 9.345, 23.313], [3.877, 2.345, 21.737], [5.285, 4.086, 22.223], [9.924, 4.024, 16.587], [6.401, 5.836, 21.933], [6.084, 3.931, 18.238], [2.447, 8.581, 18.698], [10.391, 1.955, 18.068], [3.257, 2.125, 14.666], [4.653, 8.755, 16.136], [9.645, 5.675, 15.952], [1.044, 0.542, 18.384], [0.74, 8.856, 15.543], [9.576, 8.627, 15.027], [5.287, 4.155, 16.218], [8.064, 0.448, 19.184], [4.742, 9.266, 13.075], [7.933, 7.886, 19.122], [4.109, 10.476, 15.852], [0.72, 1.35, 12.014], [5.968, 6.056, 13.88], [9.889, 5.723, 12.255], [7.792, 2.834, 18.131], [7.398, 5.494, 18.627], [10.438, 1.281, 14.401], [8.779, 1.602, 16.157], [9.541, 8.219, 13.287], [6.482, 4.447, 12.511], [3.549, 5.491, 14.497], [1.653, 0.721, 16.728], [6.741, 1.776, 15.472], [1.916, 4.852, 14.78]]}, "structure_after_r2SCAN": {"cell_angstrom": [10.5, 10.5, 29.0], "elements": "O O O O Si O Si O O O O O Si O O Si Si Si O Si Si O O O Si O Si O O Si O O O Si O O O O O Si Si O O Si O O O O O Si Si O O O O O O Si Si O Si O O O Si Si O O Si O O Si O Hf Hf O O O O O O O O O O O O Hf O O Hf Hf O O O Hf Hf O O Hf O Hf Hf O Hf Hf Hf Hf O O Hf O Hf O O O O O O O O O O Hf O O O O Hf Hf Hf Hf O O O O Hf O Hf O O Hf O O O Ge Ge Ge O Ge O O Ge O O O Th O O O O Th O O O O O Ge", "tags": "010011110010000101000110111100010010000011101100100010111111000110101101212112222211122112221222111211121121112222121111211121222112122222212111111111111111111111111111", "positions_angstrom": [[7.958, 3.794, 7.611], [6.748, 7.02, 12.064], [5.118, 6.359, 5.311], [9.864, 5.05, 6.06], [2.928, 9.642, 9.518], [0.977, 2.839, 9.843], [3.933, 4.91, 10.307], [8.652, 0.586, 12.521], [9.252, 0.925, 7.762], [0.346, 1.408, 5.629], [5.212, 5.932, 10.082], [6.62, 9.999, 7.625], [1.799, 3.466, 8.573], [5.679, 4.941, 7.4], [5.818, 0.955, 5.452], [10.398, 7.219, 12.176], [1.825, 1.175, 6.307], [6.449, 6.937, 10.481], [1.164, 7.209, 6.518], [4.845, 2.131, 6.002], [5.746, 4.946, 5.767], [6.47, 3.562, 9.704], [9.045, 4.856, 14.439], [1.703, 10.051, 6.312], [0.984, 1.291, 10.382], [4.251, 7.489, 12.573], [10.007, 4.396, 13.201], [6.405, 1.904, 11.742], [5.318, 7.782, 7.64], [0.31, 5.913, 7.092], [3.46, 8.271, 5.966], [4.444, 3.747, 11.32], [8.858, 8.914, 8.791], [5.643, 9.071, 8.574], [3.017, 8.604, 10.724], [2.117, 8.838, 8.391], [7.311, 4.863, 5.302], [4.976, 3.59, 5.25], [1.847, 2.175, 7.595], [2.095, 8.552, 6.792], [9.154, 7.415, 9.333], [6.213, 9.925, 12.193], [7.715, 0.381, 10.076], [9.296, 1.217, 6.133], [1.08, 3.991, 13.542], [3.246, 4.069, 9.09], [4.357, 10.012, 8.892], [9.771, 6.56, 8.117], [6.11, 8.446, 9.966], [6.4, 3.652, 8.084], [5.002, 7.804, 6.04], [8.697, 2.614, 5.556], [10.091, 7.646, 10.642], [8.28, 0.032, 5.583], [10.309, 0.319, 9.901], [9.43, 2.997, 12.642], [2.822, 5.888, 10.973], [8.96, 0.006, 9.084], [7.259, 0.546, 11.642], [1.481, 7.425, 12.501], [6.719, 10.214, 5.987], [3.318, 1.574, 5.729], [5.481, 2.404, 7.512], [2.529, 3.16, 19.002], [9.98, 1.475, 12.88], [8.514, 4.124, 6.114], [2.359, 0.565, 9.983], [6.064, 8.851, 5.363], [6.047, 3.398, 11.29], [7.821, 6.567, 9.703], [1.253, 4.799, 7.824], [2.868, 7.34, 11.697], [6.72, 2.174, 21.814], [4.094, 2.087, 19.553], [8.185, 2.171, 23.207], [3.409, 7.593, 16.133], [10.46, 6.106, 17.712], [1.467, 5.674, 21.818], [1.468, 9.178, 21.814], [1.47, 2.177, 21.824], [9.443, 9.187, 21.616], [4.231, 7.428, 23.573], [5.298, 0.427, 20.015], [5.051, 2.102, 17.759], [3.371, 9.956, 13.257], [7.037, 3.919, 23.636], [4.194, 9.188, 21.618], [5.034, 1.937, 15.783], [2.567, 3.939, 16.226], [4.23, 3.926, 23.584], [5.607, 7.422, 22.108], [8.19, 5.671, 23.206], [9.005, 7.09, 15.812], [1.792, 7.426, 23.626], [9.446, 2.175, 21.625], [5.601, 0.424, 22.106], [2.377, 0.411, 14.775], [5.682, 8.479, 14.442], [5.493, 7.643, 19.957], [0.351, 0.427, 22.109], [1.058, 6.029, 15.306], [6.43, 7.062, 18.307], [4.293, 9.25, 19.481], [7.043, 7.422, 23.632], [1.601, 7.68, 17.225], [9.478, 9.208, 19.518], [8.19, 9.175, 23.203], [4.05, 5.559, 16.646], [8.839, 9.837, 15.594], [5.498, 8.896, 17.713], [2.94, 5.674, 23.203], [6.717, 9.173, 21.818], [2.938, 2.175, 23.212], [9.477, 3.926, 23.58], [10.751, 0.453, 20.026], [1.786, 0.424, 23.635], [5.606, 3.505, 19.927], [10.324, 4.042, 19.664], [0.37, 9.353, 18.031], [2.412, 5.837, 17.843], [9.477, 0.423, 23.581], [10.598, 7.441, 20.024], [5.116, 5.492, 18.298], [9.388, 5.933, 19.459], [7.034, 0.424, 23.632], [2.841, 0.423, 19.244], [4.228, 0.427, 23.58], [1.789, 3.928, 23.638], [0.355, 7.427, 22.104], [9.317, 1.99, 19.502], [1.253, 4.141, 17.933], [0.354, 3.923, 22.112], [5.812, 6.817, 16.228], [9.444, 5.677, 21.62], [9.482, 7.428, 23.574], [4.197, 5.672, 21.62], [2.938, 9.178, 23.202], [4.194, 2.179, 21.626], [5.602, 3.92, 22.111], [10.184, 3.872, 16.522], [6.718, 5.67, 21.821], [6.349, 3.794, 18.122], [2.773, 8.439, 18.554], [10.686, 1.817, 17.986], [3.432, 2.011, 14.567], [4.862, 8.654, 16.056], [9.906, 5.539, 15.922], [1.332, 0.393, 18.306], [0.962, 8.742, 15.45], [9.777, 8.501, 15.012], [5.511, 4.025, 16.124], [8.407, 0.297, 18.987], [4.874, 9.164, 13.016], [8.213, 7.725, 19.057], [4.324, 10.358, 15.754], [0.814, 1.273, 11.985], [6.07, 5.969, 13.832], [10.025, 5.635, 12.178], [8.063, 2.704, 18.072], [7.681, 5.351, 18.483], [10.586, 1.186, 14.368], [8.962, 1.453, 16.158], [9.606, 8.108, 13.279], [6.628, 4.372, 12.444], [3.764, 5.367, 14.395], [1.934, 0.583, 16.657], [6.934, 1.672, 15.395], [2.143, 4.718, 14.689]]}, "run_times": ["melt and quench of 2 cells with the learned potential PET-MAD, 64 runs (168 atoms): 2,076 to 5,942 s each on 4 vCPUs (AMD EPYC, Intel Xeon).", "r²SCAN relaxation, 127 runs (168 atoms): 163 to 1,431 s each on 16 vCPUs (AMD EPYC, Intel Xeon).", "HSE06 single point, 4 runs (168 atoms): 518 to 877 s each on 16 vCPUs (AMD EPYC, Intel Xeon)."]}